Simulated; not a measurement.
{"formula": "BiNiIO6", "space_group": "P-31c", "property": "band gap", "method": {"name": "HSE06, without phonons or spin–orbit coupling, but for the values that name the coupling", "program": "dft", "known_error": "In our tests on 44 magnetic insulators of 3d metals, HSE06 missed the measured gap, mostly an edge of absorption, by 0.7 eV on average, and was usually too wide."}, "notes": ["Whether the gap is direct is judged in the zone of the magnetic cell, which is twice as large as the crystal's primitive cell and folds its bands.", "Excitations within a partly filled d shell can absorb light far below this gap.", "That is with the moments along c, and is only an estimate, since a magnet's band edges may be other states in the two methods.", "The remaining notes are on the crystal's structure and ground state.", "r²SCAN can choose the wrong magnetic order, or give one to a crystal that really has none."], "caution": "The crystal's structure or ground state is in some doubt; see the notes after the results.", "values": {"band_gap_eV": 2.99, "gap_type": "indirect", "least_direct_gap_eV": 3.2, "band_gap_with_spin_orbit_eV": 2.83}, "structure": {"cell": {"a": 5.196, "c": 9.91}, "sites": [["Bi", "2b", 0, 0, 0], ["Ni", "2c", "1/3", "2/3", 0.25], ["I", "2d", "2/3", "1/3", 0.25], ["O", "12i", 0.0216, 0.3784, 0.6422]], "relaxed_in": "r²SCAN", "starting_structure": "a calculated one from the Alexandria database"}, "ground_state": {"method": "r²SCAN", "program": "dft", "energy_above_hull_meV_per_atom": 0, "band_gap_eV": 1.81, "band_gap_with_spin_orbit_eV": 1.65, "magnetic_order": "antiferromagnetic"}, "notes_on_the_results": {"notes": ["The gap with spin–orbit coupling is HSE06's, less the 0.16 eV that the coupling takes from the gap in r²SCAN on this structure.", "The remaining notes are on the crystal's structure and ground state.", "The ground state's band edges weren't searched for again with spin–orbit coupling, so its gap with that may be too wide."]}, "run_times": {"this_property": ["HSE06 single point with band energies (36 atoms, 16 k-points, bands at 8 k-points, spin-polarised): 2.2 min on 32 vCPUs (Intel Xeon)."]}}